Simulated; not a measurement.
{"formula": "FeZr4Se8", "space_group": "C2/m", "property": "orbital make-up of the electronic states", "method": {"name": "r²SCAN, with Löwdin's projections of the states", "program": "our DFT code", "known_error": "In our tests on 61 crystals, our DFT code and VASP agreed within 0.05 eV on a centre and 1 point on a share nine times in ten, but another choice of orbitals often changes a share by 10 to 60% of itself, and typically moves a centre by 0.1 eV, or by 0.3 for an early metal's d and 0.7 for a metal's p."}, "notes": ["Our DFT code projects the states on free atoms' orbitals, made orthogonal by Löwdin's method, and our own script averages over energy, so counts and shares are approximate.", "A shell's centre is the mean energy of the middle 80% of its filled states, over all its element's atoms, and its marks are the means around their 10% and 90% points. Its count includes its share of the bonds, so a formally empty shell has one too.", "Energies are from the Fermi level, and states are counted down to −12 eV, or −17 for Zr 4d and Se 4p. A shell may have gaps between its marks, so its centre is a mean and needn't be a level. Weight in a distant band can pull a mark far out, and the centre too.", "Densities of states are of both spins, and are converged to about 5%, except beside narrow peaks and in dips. Those at the Fermi level are averaged over about 0.1 eV, so beside a steep edge they take in its tail.", "The rest of the states lies in shells that aren't named, such as most elements' outer s, or in no orbital, as between the atoms. Most metals' empty p shells aren't projected on, so their neighbours' counts and shares take in part of that weight.", "These states are calculated without spin–orbit coupling, which would split Se 4p.", "The remaining notes are on the crystal's structure and ground state.", "Without a U, r²SCAN can turn an insulating sulfide or selenide with moments into a metal, as r²SCAN did GaV₄S₈ in our tests, though most such metals had no gap in HSE06 either.", "r²SCAN can give a metal moments that are too large, or that the real one lacks, and can choose the wrong order.", "r²SCAN puts the magnetic metals Cr, Fe and Co too low in energy beside many of their compounds, so this crystal's energy above the hull may be too high."], "structure": {"cell": {"a": 12.37, "b": 7.557, "c": 9.014, "beta": 133.55}, "sites": [["Fe", "2a", 0, 0, 0], ["Zr", "4h", 0, 0.2429, 0.5], ["Zr", "4i", 0.2467, 0, 0.9947], ["Se", "4i", 0.2133, 0, 0.6673], ["Se", "4i", 0.2886, 0, 0.3322], ["Se", "8j", 0.0347, 0.2502, 0.8316]], "relaxed_in": "r²SCAN", "starting_structure": "a calculated one from the Materials Project"}, "values": {"filled_shells": {"Fe 3d": {"electrons_per_atom": 6.6, "centre_eV": -2.97, "lower_mark_eV": -5.0, "upper_mark_eV": -0.6}, "Zr 4d": {"electrons_per_atom": 2.8, "centre_eV": null, "lower_mark_eV": null, "upper_mark_eV": -1.1}, "Se 4p": {"electrons_per_atom": 4.6, "centre_eV": -3.7, "lower_mark_eV": -5.4, "upper_mark_eV": -2.0}}, "states_at_the_fermi_level_per_eV_per_atom": 0.32, "mean_states_per_eV_per_atom_in_ranges_from_the_fermi_level": {"−1.5 to 0 eV": 0.22, "−0.3 to 0 eV": 0.32, "0 to 0.3 eV": 0.44, "0 to 1.5 eV": 0.64}, "shares_at_the_fermi_level_percent": {"Zr 4d": 65, "Se 4p": 16, "Fe 3d": 13, "the rest": 6}, "states_at_the_fermi_level_per_eV_per_atom_of_its_element": {"Fe 3d": 0.54, "Zr 4d": 0.67, "Se 4p": 0.083}}, "ground_state": {"method": "r²SCAN", "program": "our DFT code", "energy_above_hull_meV_per_atom": 49, "magnetic_order": "antiferromagnetic"}, "notes_on_the_results": {"notes": ["Part of Zr 4d lies far down, among the s bands, which pull its lower mark down to −9.6 eV, and can pull its centre too, which comes out at −3.76 eV, so neither is given as a value.", "Within 1.5 eV of the Fermi level the density of states, per eV and atom and averaged over about 0.1 eV, is highest (0.78) at the upper end of that range. Unaveraged, it is under 0.002, as in a gap or a very light band, from about −0.78 to −0.53 eV."]}, "run_times": {"this_property": ["Our DFT code, r²SCAN single point with density of states (26 atoms, 108 k-points, 500-point k-mesh for the density of states, spin-polarised): 5.8 min on 16 vCPUs (AMD EPYC)."]}}